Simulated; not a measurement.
{"formula": "CaBr2·6H2O", "space_group": "P321", "property": "orbital make-up of the electronic states", "method": {"name": "r²SCAN+rVV10, with Löwdin's projections of the states", "program": "our DFT code", "known_error": "In our tests on 61 crystals, our DFT code and VASP agreed within 0.05 eV on a centre and 1 point on a share nine times in ten, but another choice of orbitals often changes a share by 10 to 60% of itself, and typically moves a centre by 0.1 eV, or by 0.3 for an early metal's d and 0.7 for a metal's p."}, "notes": ["Our DFT code projects the states on free atoms' orbitals, made orthogonal by Löwdin's method, and our own script averages over energy, so counts and shares are approximate.", "A shell's centre is the mean energy of the middle 80% of its filled states, over all its element's atoms, and its marks are the means around their 10% and 90% points. Its count includes its share of the bonds, so a formally empty shell has one too.", "What a shell has below the lowest energy that is counted, as in the 2s bands of N, O and F, is left out, so its count can be short.", "Energies are from the valence-band top, and states are counted down to −12 eV. A shell may have gaps between its marks, so its centre is a mean and needn't be a level. Weight in a distant band can pull a mark far out, and the centre too.", "The shares of the highest filled and the lowest empty state are means over any states that are degenerate with them. Those within 0.3 eV can differ, since a flatter band nearby can outweigh that state.", "The empty d shell of Ca is projected on for the shares, and not for the counts.", "The d shell of Ca is wide enough to take in part of the neighbours' states, so its weight in the filled states can be too high.", "These states are calculated without spin–orbit coupling, which would split Br 4p.", "The remaining notes are on the crystal's structure and ground state.", "The gap in r²SCAN+rVV10 is typically 20 to 30% too narrow, by our tests."], "caution": "Some of these results are doubtful; see the notes after them.", "structure": {"cell": {"a": 8.053, "c": 3.903}, "sites": [["Ca", "1a", 0, 0, 0], ["O", "3e", 0.3015, 0, 0], ["O", "3f", 0.7952, 0, 0.5], ["H", "6g", 0.0968, 0.4229, 0.0984], ["H", "6g", 0.1097, 0.7759, 0.5286], ["Br", "2d", "1/3", "2/3", 0.4447]], "relaxed_in": "r²SCAN+rVV10", "starting_structure": "a measured one from the Crystallography Open Database"}, "values": {"filled_shells": {"O 2p": {"electrons_per_atom": 5.0, "centre_eV": -4.57, "lower_mark_eV": -8.1, "upper_mark_eV": -1.8}, "H 1s": {"electrons_per_atom": 0.4, "centre_eV": -7.3, "lower_mark_eV": -8.3, "upper_mark_eV": -3.7}, "Br 4p": {"electrons_per_atom": 5.6, "centre_eV": -0.94, "lower_mark_eV": -1.9, "upper_mark_eV": -0.4}}, "shares_within_0.3_eV_of_the_valence_band_top_percent": {"Br 4p": 95, "O 2p": 4, "H 1s": 1, "the rest": 1}, "shares_within_0.3_eV_of_the_conduction_band_bottom_percent": {"H 1s": 46, "O 2p": 3, "Br 4p": 1, "Ca 3d": 1, "the rest": 49}, "shares_of_the_highest_filled_state_percent": {"Br 4p": 95, "O 2p": 4, "H 1s": 1}, "shares_of_the_lowest_empty_state_percent": {"H 1s": 45, "O 2p": 2, "Ca 3d": 1, "the rest": 52}}, "ground_state": {"method": "r²SCAN+rVV10", "program": "our DFT code", "energy_above_hull_meV_per_atom": 0, "magnetic_order": "none"}, "notes_on_the_results": {"notes": ["The rest of the states lies in shells that aren't named, such as most elements' outer s, or in no orbital, as between the atoms. At the conduction-band bottom it is so large that the named shells are a poor description. Most metals' empty p shells aren't projected on, so their neighbours' counts and shares take in part of that weight.", "The remaining notes are on the crystal's structure and ground state.", "Its volume ends 5% smaller than in the measured structure from which it began. The calculation leaves out thermal and zero-point expansion."]}, "run_times": {"this_property": ["Our DFT code, r²SCAN+rVV10 single point with density of states, 2 runs (21 atoms, 112 k-points, 896-point k-mesh for the density of states): 18 to 19 s each on 16 vCPUs (AMD EPYC).", "Of these, the runs added for the analysis of the shells (methods run: r²SCAN+rVV10) used 4.8 vCPU-minutes.", "Of these, the runs added for the analysis of the band edges (methods run: r²SCAN+rVV10) used 5.1 vCPU-minutes.", "A calculation may also rest on runs that weren't added for it."]}}